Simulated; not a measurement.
{"formula": "Rb3K5Cl8", "space_group": "R-3m", "property": "spin–orbit splittings at the band edges", "method": {"name": "r²SCAN with spin–orbit coupling", "program": "dft", "known_error": "In our tests on 11 semiconductors with no atom heavier than tellurium, r²SCAN's split-off energies were typically 5% under the measured ones (in Carrier and Wei, arXiv:cond-mat/0403409), while its gaps are usually too narrow, and its spin splittings have had only one test against measurement (Sakano et al., arXiv:1205.3005)."}, "notes": ["The bands, and so the gap, were made self-consistent with spin–orbit coupling, with no atom moved.", "The crystal has an inversion, which with time reversal keeps every level twofold, so no band's spins are split.", "The remaining notes are on the crystal's structure and ground state.", "The gap of a halide in r²SCAN+rVV10 is typically 25 to 35% too narrow, by our tests."], "caution": "Some of these results are doubtful; see the notes after them.", "values": {"r²SCAN_gap_without_the_coupling_eV": 5.78, "r²SCAN_gap_with_the_coupling_eV": 5.74, "valence_top_at": "Γ", "conduction_bottom_at": "Γ", "valence_spin_splitting_meV": 0, "valence_spin_splitting_coefficient_α_eV_Å": 0, "conduction_spin_splitting_meV": 0, "conduction_spin_splitting_coefficient_α_eV_Å": 0}, "structure": {"cell": {"a": 8.981, "c": 22.029}, "sites": [["Rb", "9d", 0.5, 0, 0.5], ["K", "3a", 0, 0, 0], ["K", "3b", 0, 0, 0.5], ["K", "9e", 0.5, 0, 0], ["Cl", "6c", 0, 0, 0.2547], ["Cl", "18h", 0.1637, 0.8363, 0.5864]], "relaxed_in": "r²SCAN+rVV10", "starting_structure": "a calculated one from the Alexandria database"}, "ground_state": {"method": "r²SCAN+rVV10", "program": "dft", "energy_above_hull_meV_per_atom": 6, "magnetic_order": "none"}, "notes_on_the_results": {"notes": ["Without the coupling, the valence edge at Γ has three levels within 7.3 meV. With it, the second pair of levels there lies 5.2 meV lower than the first, and the third 128 meV lower. The closest fit to one threefold level has a split-off energy of 125 meV. That doesn't count as a value, since without the coupling another level lies only 160 meV beyond them, and may be among those pairs.", "Without the coupling, the conduction edge isn't a threefold level that lies clear of the other bands, so it gets no split-off energy."]}, "run_times": {"this_property": ["r²SCAN single point, 2 runs (16 atoms): 6 s (16 k-points) and 14 s (108 k-points) on 4 vCPUs (AMD EPYC).", "r²SCAN single point with band energies (16 atoms, 16 k-points, bands at 35 k-points): 9 s on 16 vCPUs (AMD EPYC).", "r²SCAN single point with band energies (16 atoms, 16 k-points, bands at 3 k-points): 8 s on 4 vCPUs (AMD EPYC).", "r²SCAN+SOC single point with band energies (16 atoms, 16 k-points, with a search for the band edges over many further k-points): 18 s on 16 vCPUs (Intel Xeon).", "Together these used 9.1 vCPU-minutes."]}}